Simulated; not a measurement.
{"formula": "La2PdPtP2", "space_group": "P-6m2", "property": "band gap", "method": {"name": "HSE06, without phonons or spin–orbit coupling, but for the values that name the coupling", "program": "dft", "known_error": "In our tests HSE06 closed several narrow gaps, of up to 0.3 eV, and an optical one of 0.75 eV. A zero can also be false where the real crystal has a lower symmetry."}, "values": {"band_gap_eV": 0.0, "band_gap_with_spin_orbit_eV": 0.0}, "structure": {"cell": {"a": 4.249, "c": 8.127}, "sites": [["La", "2g", 0, 0, 0.2493], ["Pd", "1c", "1/3", "2/3", 0], ["Pt", "1f", "2/3", "1/3", 0.5], ["P", "1d", "1/3", "2/3", 0.5], ["P", "1e", "2/3", "1/3", 0]], "relaxed_in": "r²SCAN", "starting_structure": "a calculated one from the Open Quantum Materials Database"}, "ground_state": {"method": "r²SCAN", "program": "dft", "energy_above_hull_meV_per_atom": 2, "band_gap_eV": 0.0, "band_gap_with_spin_orbit_eV": 0.0, "magnetic_order": "none"}, "notes_on_the_results": {"notes": ["When HSE06 is made self-consistent with spin–orbit coupling, there is still no gap."]}, "run_times": {"this_property": ["HSE06 single point with band energies (6 atoms, 196 k-points, bands at 4 k-points): 27 s on 16 vCPUs (AMD EPYC).", "r²SCAN+SOC single point with band energies (6 atoms, 256 k-points, with a search for the band edges over many further k-points): 11 s on 16 vCPUs (AMD EPYC).", "HSE06+SOC single point with band energies (6 atoms, 196 k-points, bands at 1 k-point): 2.7 min on 16 vCPUs (Intel Xeon).", "Together these used 54 vCPU-minutes."]}}